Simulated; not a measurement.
{"formula": "La2AgS4", "space_group": "P2_1/c", "property": "electric field gradients and quadrupole couplings", "method": {"name": "r²SCAN", "program": "dft", "known_error": "In our tests on 74 crystals, 83 quadrupole couplings of various elements lay typically 10% from the measured ones, and within 25% four times in five, though small ones can be far off."}, "notes": ["The gradients are for atoms at rest. Vzz is the tensor's principal value of largest size. A coupling is the size of eQVzz/h, for the isotope's tabulated quadrupole moment Q (Stone, IAEA, INDC(NDS)-0833, 2021). A site's number counts its element's sites in the structure's order.", "The remaining notes are on the crystal's structure and ground state.", "r²SCAN puts Cu's and Ag's filled d levels too high, so such a compound's gap is typically 0.6 to 1.1 eV too narrow, and can close."], "values": {"sites": {"Ag": {"Vzz_1e21_V_per_m2": 15.3, "asymmetry": 0.24}, "La1": {"Vzz_1e21_V_per_m2": 9.93, "asymmetry": 0.71, "Vzz_axis": "at 69° to its shortest bond (to S)", "isotope": "139La", "quadrupole_coupling_size_MHz": 49.5, "highest_NQR_line_MHz": 10.0}, "La2": {"Vzz_1e21_V_per_m2": 7.66, "asymmetry": 0.21, "Vzz_axis": "at 62° to its shortest bond (to S)", "isotope": "139La", "quadrupole_coupling_size_MHz": 38.2, "highest_NQR_line_MHz": 8.14}, "S1": {"Vzz_1e21_V_per_m2": 4.34, "asymmetry": 0.17, "isotope": "33S", "quadrupole_coupling_size_MHz": 7.29, "highest_NQR_line_MHz": 3.66}, "S2": {"Vzz_1e21_V_per_m2": 2.47, "asymmetry": 0.7, "isotope": "33S", "quadrupole_coupling_size_MHz": 4.15, "highest_NQR_line_MHz": 2.24}, "S3": {"Vzz_1e21_V_per_m2": 6.64, "asymmetry": 0.29, "isotope": "33S", "quadrupole_coupling_size_MHz": 11.1, "highest_NQR_line_MHz": 5.65}, "S4": {"Vzz_1e21_V_per_m2": 24.3, "asymmetry": 0.16, "isotope": "33S", "quadrupole_coupling_size_MHz": 40.8, "highest_NQR_line_MHz": 20.5}}}, "structure": {"cell": {"a": 8.05, "b": 7.553, "c": 10.99, "beta": 103.01}, "sites": [["Ag", "4e", 0.168, 0.1073, 0.4775], ["La", "4e", 0.0597, 0.637, 0.3394], ["La", "4e", 0.4483, 0.6976, 0.1506], ["S", "4e", 0.075, 0.6988, 0.6001], ["S", "4e", 0.2438, 0.1131, 0.7128], ["S", "4e", 0.3332, 0.6021, 0.8823], ["S", "4e", 0.3935, 0.0427, 0.0314]], "relaxed_in": "r²SCAN", "starting_structure": "a guess, made by putting other elements into another crystal's structure, and relaxing or resizing it with learned potentials"}, "ground_state": {"method": "r²SCAN", "program": "dft", "energy_above_hull_meV_per_atom": 28, "magnetic_order": "none"}, "run_times": {"this_property": ["r²SCAN single point with electric field gradients (28 atoms, 60 k-points): 15 s on 16 vCPUs (AMD EPYC)."]}}